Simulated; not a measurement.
{"fragment": "I", "formula": "I", "covered_by": "I*, 9 in the cell, or 6.5 a nm²", "face": "Al₃Ta(110)", "about": "Part of a network of reactions for the thermal atomic layer deposition of Al3Ta on itself. The slab was cut from the crystal at rev-vdW-DF2's lattice (a = 3.846, c = 8.550 Å), and is 8.1 Å thick, with its lowest 57% of atoms held and Al outermost. In rev-vdW-DF2 it had the lowest surface energy of 23 endings of 9 low-index faces that aren't polar, each in its smallest cell, at chemical potentials midway between those of the film's equilibria with its two neighbouring solids. In rev-vdW-DF2's tests of this slab with Cl, CO and an adatom, a finer k-mesh than the energies' moved an energy of adsorption by up to 0.01 eV (0.7%), a wider cell (where the site was the same) by 0.01 eV (0.6%), and more held layers by 0.04 eV (2.3%), where the percentages are of those energies' mean size.", "method": "Plane-wave PAW DFT in our DFT code. rev-vdW-DF2 made the structures and vibrations, from starts that learned potentials proposed, and r²SCAN+rVV10, optB88-vdW and RPBE are single points on those structures. optB88-vdW is close kin to rev-vdW-DF2, so their agreement shows little. RPBE has no dispersion, so it binds large fragments too weakly, to the slab and to each other. A star marks what is adsorbed. Energies are electronic, with no zero-point energy unless they say so. PET-MAD ran with D3 dispersion. The slab is Al66Ta18, with its lowest 48 atoms held, in a cell of 1.40 nm² by 25 Å, with a dipole correction. Its k-mesh is 2×2 shifted for structures and 3×3 for energies, which are extrapolated from a Gaussian smearing of 0.2 eV. Each energy had a search for lower electronic states. rev-vdW-DF2's also tested for a magnet, and the other methods have spin only where it found one. In a bond or a structure the slab's atoms are marked (s) and the layer's (l), and z is from the slab's highest atom under the layer alone. Atoms count as bonded within 1.22 times the sum of their covalent radii plus 0.1 Å, and hollows of different stacking aren't told apart. Wavenumbers are with the slab held still, so by the reduced mass the stretch of a bond to one of its atoms is too low, by up to about half where that atom is much the lighter. The layer is held still too, so the stretch of a heavy atom's bond to one of its light atoms can be several times too low. The layer's copies are spectators, and whatever the equation names is added to them. Every structure has that same count, which stay whole on the slab but are arranged anew, and its energy is taken against the layer alone, as its own search arranged it, which needn't be the lowest way. What is added can squeeze the spectators into the rest of a small cell, which can cost more than on a wide face at this coverage. Only a metal atom that is added, bare or in a complex, may bond to spectators, and not if one of its ligands is their like. Any other bond to one counts as another species, and so as another step. Whether such a layer would form, or last at a process's temperature, isn't tested here.", "the_layer_alone_in_rev-vdW-DF2": {"copies_by_their_bonds": {"I to 2 Al": 4, "I to 1 Al": 3, "I to 2 Al and 1 Ta": 2}}, "known_errors": ["Against 9 binding energies of H, O and small molecules on Ru, Rh and Ir, derived from measurements, the mean absolute error was 0.33 eV (29% of the mean size) in rev-vdW-DF2, 0.49 (43%) in r²SCAN+rVV10, 0.33 (29%) in optB88-vdW and 0.29 (25%) in RPBE. In rev-vdW-DF2, all of them were too strong. RPBE's error is mostly that of NH₃ and two alkanes, which it binds too weakly or not at all. In rev-vdW-DF2, 7 differences between them of over 0.2 eV (0.61 on average) were 25% off, and 100% had the right sign. So rev-vdW-DF2 missed our pass mark (0.2 eV and 25%, with differences under 50% off and 85% right in sign). Trends between faces are barely tested. No measured case had a halogen, a precursor or a large ligand, or was on Mo or a compound.", "That check is of clean faces. Among spectators only two values were checked, water's binding among O on Ru and CO's barrier to burning among O on Rh (with 0.44 of a layer, against the measured 0.5), and the mean absolute error was 0.18 eV (20% of the mean size) in rev-vdW-DF2, 0.33 (37%) in r²SCAN+rVV10, 0.18 (21%) in optB88-vdW and 0.27 (30%) in RPBE. These are too few for a pass.", "A lower arrangement may exist. A fragment that is no step's reactant has seldom had such a start.", "Of 161 random states and tops on covered faces, a search twice as long from another seed found one lower by over 0.1 eV for 29 (18%), by 1.12 eV at most, and only a higher one for 25. It found one for 1 of the 2 that had none.", "In 14 random cases with no spin in the narrower cells, VASP's r²SCAN+rVV10 gave the saddles' heights over their two ends within 0.008 eV of this program's on average (1.0% of their mean size), and 0.04 eV at worst."], "search": "The learned potential PET-MAD relaxed 62 starts, and then 32 changes to the lowest. Some were set aside, as one of the slab's atoms left its site (24 starts); it bonded to a spectator (6 starts). Another learned potential relaxed the lowest again. DFT relaxed 7 of the proposed structures.", "reaction": "I(g) → I*", "its_energy_eV": {"covered": {"rev-vdW-DF2": -1.55, "r²SCAN+rVV10": -1.54, "optB88-vdW": -1.45, "RPBE": -0.62, "range": "0.93 eV, 72% of their mean size (0.10 eV without RPBE)", "signs": "agree"}, "clean": {"rev-vdW-DF2": -2.9, "r²SCAN+rVV10": -2.91, "optB88-vdW": -2.91, "RPBE": -2.5}}, "rise_from_the_clean_face_eV": {"rev-vdW-DF2": 1.34, "r²SCAN+rVV10": 1.37, "optB88-vdW": 1.46, "RPBE": 1.88, "range": "0.54 eV, 36% of their mean size (0.12 eV without RPBE)", "signs": "agree"}, "in_rev-vdW-DF2": {"bonded": "I to 2 Al and 1 Ta", "bonded_on_the_clean_face": "I to 2 Al", "bonds_to_the_slab_Å": {"I1–Al(s)": [2.77, 2.86], "I1–Ta(s)": [3.15]}, "bader_charge_e": -0.57, "work_function_eV": {"the_layer_alone": 5.19, "with_it": 5.1}, "wavenumbers_cm-1": "65 78 107", "to_the_nearest_spectators_Å": ["I1–I(l) 3.76", "I1–I(l) 3.87", "I1–I(l) 3.94"], "structure_Å": "I1 0.00 0.00 1.68; Ta(s) 0.11 0.70 -1.38; Al(s) 1.43 -1.47 -0.30; Al(s) -1.32 -1.51 -0.22; I(l) 0.51 3.69 2.17; I(l) -3.02 2.36 2.26; I(l) 2.88 -2.68 1.61"}, "doubts": ["Some of these results are doubtful; see the notes after them."], "notes_on_the_results": {"doubts": ["In rev-vdW-DF2 1 of 7 starts of I* didn't stay as they were. The lowest of those moved an atom of the surface by 2.0 Å, 0.76 eV below the given state, which may be short-lived."]}, "run_times": ["a search for a fragment's layers with the learned potential PET-MAD (102 atoms): 1,970 s on 16 vCPUs (AMD EPYC).", "anneals by molecular dynamics, and relaxations with a learned potential, and not DFT, 2 runs (93 to 94 atoms): 91 to 127 s each on one shared H100.", "relaxations with a learned potential, and not DFT, 3 runs (93 to 94 atoms): 2 s each on one shared H100.", "rev-vdW-DF2 relaxation of a slab in our DFT code, 16 runs (93 to 94 atoms): 34 to 358 s each on 16 vCPUs (AMD EPYC, Intel Xeon).", "rev-vdW-DF2 single point on a slab in our DFT code, with a search for lower electronic states, 5 runs (93 to 94 atoms): 26 to 767 s each on 16 vCPUs (AMD EPYC, Intel Xeon).", "a search for a fragment's poses with the learned potential PET-MAD (85 atoms): 65 s on 16 vCPUs (AMD EPYC).", "a search for a fragment's poses among spectators with the learned potential PET-MAD (94 atoms): 287 s on 16 vCPUs (AMD EPYC).", "r²SCAN+rVV10 single point on a slab in our DFT code, with a search for lower electronic states, 2 runs (93 to 94 atoms): 138 to 277 s each on 16 vCPUs (AMD EPYC).", "optB88-vdW single point on a slab in our DFT code, with a search for lower electronic states, 2 runs (93 to 94 atoms): 70 to 88 s each on 16 vCPUs (AMD EPYC, Intel Xeon).", "RPBE single point on a slab in our DFT code, with a search for lower electronic states, 2 runs (93 to 94 atoms): 31 to 68 s each on 16 vCPUs (AMD EPYC).", "rev-vdW-DF2 force constants of an adsorbate by finite differences in our DFT code (94 atoms): 93 s on 16 vCPUs (AMD EPYC)."]}